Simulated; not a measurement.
{"formula": "TiNb3N4", "space_group": "Pm-3m", "property": "Bader charges", "method": {"name": "r²SCAN, with Bader's analysis of the density", "program": "our DFT code", "known_error": "In our tests on over 100 crystals, our DFT code's and VASP's mean charges of an element differed by 0.01 e in the median, and by about 0.3 e at most, in perchlorates, where our DFT code's match a calculation with all the electrons."}, "notes": ["A Bader charge is not an oxidation state: in a salt it's usually smaller, and in an alloy it also counts how the atoms share the space.", "Our own script averages the atoms' charges, and gives any maximum of the density on a bond between two like atoms of a non-metal or metalloid to those atoms.", "Electrons between the atoms, as in an electride, count as an atom's unless the density has a maximum there."], "structure": {"cell": {"a": 4.373}, "sites": [["Ti", "1a", 0, 0, 0], ["Nb", "3c", 0, 0.5, 0.5], ["N", "1b", 0.5, 0.5, 0.5], ["N", "3d", 0.5, 0, 0]], "relaxed_in": "r²SCAN", "starting_structure": "an ordered model of a disordered alloy, made by putting other elements into a structure from the Materials Project or the Crystallography Open Database and relaxing it with the learned potential PET-OMat"}, "values": {"mean_charges_e": {"Ti": 1.73, "Nb": 1.89, "N": -1.85}, "mean_basin_volumes_Å3": {"Ti": 8.3, "Nb": 10.8, "N": 10.8}}, "ground_state": {"method": "r²SCAN", "program": "our DFT code", "energy_above_hull_meV_per_atom": 178, "magnetic_order": "none"}, "run_times": {"this_property": ["Our DFT code, r²SCAN single point with Bader charges (8 atoms, 11×11×11 k-mesh): 9 s on 4 vCPUs (AMD EPYC)."]}}